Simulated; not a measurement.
{"formula": "LiMnScF6", "space_group": "P-31c", "property": "effective masses", "method": {"name": "r²SCAN+U without spin–orbit coupling or phonons, as the bare bands' conductivity masses, averaged over each edge's carriers at 300 K", "program": "The DFT code and BoltzTraP2 26.3.1"}, "notes": ["A carrier's mass is the harmonic mean over directions.", "The distance to the next band is the least at one k-point, among the states within 0.1 eV of the edge.", "The moments are held in their order, which a real crystal may have lost at 300 K. Another order, even of nearly the same energy, can halve or double a heavy mass.", "Values are capped at 50 mₑ. A heavier mass is only rough, and the interpolation's noise can make it far too light.", "These masses can depend strongly on the U, and with the same U two codes differed by a quarter in one of our tests. Real carriers in such a crystal may hop as small polarons, which are left out.", "The remaining notes are on the crystal's structure and ground state.", "In our tests on five chlorides and bromides, the gap in r²SCAN with a U was up to 1.5 eV too narrow. We have tested no fluoride, whose gap may be several eV too narrow.", "r²SCAN+U can choose the wrong magnetic order, or give one to a crystal that really has none."], "caution": "Some of these results are doubtful; see the notes after them.", "values": {"electron_mass_mₑ": 14, "electron_masses_by_direction_mₑ": {"in the ab plane": 11, "along c": 24}, "electron_density_of_states_mass_mₑ": 18, "effective_density_of_conduction_states_at_300_K_per_cm3": 1.9e+21, "conduction_bottom_at": "M", "distance_to_the_next_conduction_band_of_its_spin_eV": 0.01, "hole_mass_mₑ": "over 50", "hole_masses_by_direction_mₑ": {"in the ab plane": 45, "along c": "over 50"}, "hole_density_of_states_mass_mₑ": 32, "effective_density_of_valence_states_at_300_K_per_cm3": 4.5e+21, "valence_top_at": "L", "distance_to_the_next_valence_band_of_its_spin_eV": 0.0}, "structure": {"cell": {"a": 5.153, "c": 9.265}, "sites": [["Li", "2c", "1/3", "2/3", 0.25], ["Mn", "2b", 0, 0, 0], ["Sc", "2d", "2/3", "1/3", 0.25], ["F", "12i", 0.0005, 0.3404, 0.6325]], "relaxed_in": "r²SCAN+U (U = 1.7 eV on Mn)", "starting_structure": "a calculated one from the Alexandria database"}, "ground_state": {"method": "r²SCAN+U", "program": "dft", "energy_above_hull_meV_per_atom": 13, "magnetic_order": "antiferromagnetic", "kind_of_order_is_decided_in_this_method": false}, "notes_on_the_results": {"notes": ["The valence band comes within 0.02 eV of its top at M too.", "Holes, whose edge lies at L: 45.3 mₑ in the ab plane and 650 along c, with a harmonic mean of 66. Their band comes within 0.02 eV of that edge at M, where the gap counts as direct. Their density-of-states mass, with all bands and valleys, is 31.9 mₑ. At the edge's own wavevector, the next band of its spin lies 0.08 eV lower. Among the states within 0.1 eV of the edge, that vertical distance falls to zero.", "The remaining notes are on the crystal's structure and ground state.", "The magnetic order is undecided, since the lowest states are too close to rank with confidence.", "The gap depends on the order: in r²SCAN+U and on the same k-points, another state, with a net moment of 5.0 μB per formula unit, has a gap that is 0.12 eV narrower."], "on_the_method": {"known_error": "We have no test on magnets or on bands as narrow as its electrons' and holes', whose masses depend strongly on the functional and the U, and whose real carriers often hop as small polarons."}}, "run_times": {"this_property": ["r²SCAN+U single point with band energies, 4 runs (18 atoms, 196 k-points, spin-polarised): from 9 s (bands at 56 k-points) to 46 s (bands at 320 k-points) on 16 vCPUs, summing to 98 s.", "BoltzTraP2, band interpolation and Boltzmann transport (18 atoms, 16 bands, 102 irreducible k-points): 7 s on 4 vCPUs (AMD EPYC).", "Together these used 27 vCPU-minutes."]}}